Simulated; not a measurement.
{"material": "amorphous SiO₂/largely crystalline HfO₂ with an oxide layer of 75% B and 25% Ti", "family": "dipole layers between amorphous silica and largely crystalline hafnia", "design": {"dopant": "B", "codopant": "Ti", "share": 25}, "added_cations_1e14_per_cm2": {"B": 5.44, "Ti": 1.81}, "method": "Learned potentials made this structure. NEP89 quenched the two films, and PET-MAD relaxed them, and then, with every mass set to 25 u, melted the middle of the stack at 5000 K, held it at 3200 K for 4.5 ps, cooled it to 1400 K in 9 ps and then to 100 K, and relaxed it. r²SCAN at 500 eV (PAW, Γ point, dipole correction) then relaxed it for up to 12 steps, towards 0.12 eV/Å. Atoms tagged 0 stayed where the potentials put them, and those tagged 2 moved as one body. The undoped stacks' and crystalline oxides' values were calculated beforehand in the DFT code, with the same PAW files. A threshold shift is the vacuum step of a blank, which is the same stack with a layer of HfO₂, less this stack's.", "check_against_measurements": "This method missed its check: for six elements, differences between mean shifts were 0.32 V off, where 0.25 was allowed and predicting no change gives 0.44. That supports a large change's direction, and not its size. The other quantities are unchecked. No measured shift was compared for B. Measured with Ti alone, in other stacks: about +0.25 V for 1 nm of its oxide (Maeng et al., Applied Physics Letters 96, 082905, 2010).", "limits": "There is no silicon channel, gate metal or fixed charge, and the layer was put at the interface by hand. The potentials have no explicit long-range electrostatics. PET-MAD's energies favour large dipoles more than r²SCAN's do, so it probably exaggerates differences between layers. The slab's free faces can set its gap. The melt's height is fixed by an assumed volume for each oxide, which the added thickness mostly repeats.", "note": "This is one small glass. Its step scatters from glass to glass by 0.6 to 1.2 V, depending on the layer, so only the mean of many is a prediction. A state's shares are as the DFT code divides it among the atoms, and another division would give other shares.", "zero_of_the_shifts": "The blank only adds HfO₂ to HfO₂, which should shift nothing, yet its vacuum step lies 0.26 ± 0.05 V from that of the stack with no layer, for an unknown cause. So the zero of these shifts is unsure by about that much, and those from the blank were mostly more negative than the measured ones. This layer's mean shift is negative from the blank and positive from the stack with no layer, so the calculation doesn't show which way it moves a threshold.", "threshold_shift_of_all_cells_V": {"mean": -0.088, "standard_error": 0.072, "cells": 128, "mean_from_the_stack_with_no_layer": 0.177}, "r2SCAN": {"vacuum_step_hafnia_less_silica_eV": -2.821, "slab_gap_eV": 2.836, "highest_filled_state_shares": {"O": 0.95, "Si": 0.05, "Hf": 0.0, "B": 0.0, "Ti": 0.0}, "lowest_empty_state_shares": {"O": 0.18, "Si": 0.0, "Hf": 0.03, "B": 0.01, "Ti": 0.78}, "threshold_shift_V": 0.893, "largest_force_left_eV_per_angstrom": 0.087, "dopants": {"B": {"effective_coordination_number": 2.95, "oxygen_bond_angstrom": 1.369, "share_of_its_oxygens_on_Si": 0.41, "share_of_its_oxygens_on_Hf": 0.41}, "Ti": {"effective_coordination_number": 4.09, "oxygen_bond_angstrom": 1.863, "share_of_its_oxygens_on_Si": 0.12, "share_of_its_oxygens_on_Hf": 0.38}}, "Si_O_Si_bridges": 43, "oxygens_on_one_Si": 12, "O_O_bonds": 0}, "structure_from_the_learned_potentials": {"cell_angstrom": [10.5, 10.5, 29.0], "elements": "O O O O Si O O Si Si Si O O Si O O O O Si Si O O O O O Si Si O Si O O O O O Si Si Si O Si Si Si Si O O O O O O Si O O O O O O O O O O Si Si Si O O Si O O Si O O O Si O O O O O Hf O O Hf O O O O Hf O O O O O O O Hf O Hf O Hf O O Hf O O Hf Hf Hf Hf O Hf Hf O O Hf O O Hf O O O O O O Hf Hf O Hf O O O O O Hf Hf Hf O O Hf O Hf O O Hf O O O O B B O B O B O B O Ti O O O O O O O B O Ti", "tags": "101101000001100010010001011001010111111110001101100101011110111010010001211112222122122111112211122211121112211212122121211121121212222212211222111111111111111111111", "positions_angstrom": [[4.652, 8.003, 10.993], [8.428, 9.501, 7.568], [1.245, 2.528, 9.749], [9.52, 5.014, 15.473], [6.46, 1.243, 6.092], [7.113, 6.547, 11.698], [7.334, 5.438, 5.809], [0.918, 10.482, 6.606], [5.293, 10.36, 8.337], [8.407, 6.592, 6.267], [3.147, 2.494, 6.175], [7.213, 5.174, 13.864], [7.51, 8.139, 11.461], [2.041, 4.934, 6.145], [6.105, 4.55, 8.059], [6.341, 0.931, 7.684], [5.127, 10.302, 9.908], [0.314, 2.493, 8.419], [7.405, 8.448, 8.264], [1.866, 10.124, 10.148], [0.814, 1.424, 7.329], [8.409, 8.034, 5.437], [5.873, 8.886, 7.875], [4.833, 5.431, 10.053], [0.693, 5.272, 7.013], [5.054, 9.846, 11.483], [5.403, 1.06, 11.996], [3.574, 0.929, 6.22], [9.287, 2.164, 8.812], [5.183, 2.759, 9.892], [3.861, 0.274, 7.696], [3.539, 9.857, 12.211], [2.281, 0.068, 5.708], [0.576, 9.482, 9.401], [4.296, 7.695, 18.507], [8.718, 4.564, 14.101], [4.731, 5.673, 12.542], [1.119, 6.508, 9.859], [9.013, 1.292, 10.158], [6.389, 5.258, 12.431], [2.054, 10.26, 11.757], [7.872, 6.982, 7.759], [10.147, 10.115, 5.658], [5.003, 0.852, 5.422], [9.075, 7.539, 16.182], [0.433, 7.969, 9.923], [0.218, 3.897, 7.678], [6.122, 2.224, 11.146], [1.838, 1.343, 12.11], [9.927, 5.966, 6.242], [1.153, 6.205, 8.24], [6.479, 9.225, 12.108], [7.592, 0.254, 5.432], [0.795, 9.397, 12.387], [3.555, 4.084, 8.186], [7.473, 1.487, 10.541], [2.536, 6.416, 10.688], [6.504, 3.71, 11.85], [0.9, 2.404, 11.346], [6.264, 4.364, 6.427], [4.153, 6.512, 11.054], [9.746, 10.353, 9.829], [9.622, 5.088, 12.837], [4.898, 4.13, 9.099], [9.846, 1.913, 11.423], [6.743, 2.852, 5.977], [3.355, 4.049, 6.56], [1.002, 3.852, 12.053], [0.94, 9.397, 7.81], [4.732, 4.597, 5.872], [8.635, 9.6, 5.959], [7.596, 8.422, 9.867], [4.507, 9.57, 21.763], [8.302, 9.472, 17.762], [6.897, 9.499, 15.278], [3.092, 4.387, 19.853], [9.446, 7.728, 18.156], [7.276, 0.824, 23.522], [1.978, 9.568, 21.556], [0.736, 2.571, 23.145], [7.276, 7.826, 23.534], [8.574, 5.879, 18.112], [7.276, 4.319, 23.529], [4.833, 4.324, 23.571], [8.936, 9.522, 15.707], [4.832, 7.818, 23.574], [4.511, 2.573, 21.758], [8.079, 7.818, 19.804], [8.386, 0.776, 19.97], [8.395, 4.262, 20.06], [6.13, 1.065, 18.838], [5.427, 6.515, 18.811], [5.981, 2.571, 23.151], [9.754, 9.57, 21.765], [4.34, 4.544, 18.139], [2.537, 9.856, 17.77], [7.562, 2.541, 19.321], [4.834, 0.823, 23.574], [7.227, 6.079, 21.573], [5.98, 9.57, 23.154], [0.236, 2.469, 14.543], [0.516, 7.981, 19.506], [0.537, 7.147, 15.547], [0.731, 6.071, 23.147], [4.29, 0.576, 18.189], [1.56, 9.801, 19.542], [3.212, 0.669, 19.918], [3.393, 7.821, 22.042], [5.975, 6.072, 23.154], [10.098, 8.521, 14.191], [2.918, 3.282, 14.667], [8.64, 7.822, 22.056], [1.102, 3.056, 17.166], [7.226, 9.572, 21.569], [7.188, 5.799, 19.506], [4.51, 6.073, 21.754], [10.088, 4.325, 23.576], [0.684, 1.024, 19.377], [2.029, 7.824, 23.52], [5.229, 9.153, 18.886], [9.756, 6.074, 21.761], [1.679, 6.17, 19.388], [1.779, 2.695, 19.235], [3.192, 7.917, 19.813], [3.396, 4.322, 22.039], [3.95, 6.994, 14.851], [6.12, 4.043, 18.925], [1.983, 2.573, 21.556], [1.727, 5.718, 14.888], [2.029, 4.318, 23.514], [7.146, 9.758, 19.405], [3.398, 0.821, 22.04], [8.644, 4.323, 22.054], [10.089, 0.822, 23.574], [9.758, 2.575, 21.762], [0.734, 9.568, 23.146], [0.593, 4.412, 19.238], [8.646, 0.822, 22.051], [2.029, 0.819, 23.51], [9.127, 0.789, 14.933], [9.942, 4.355, 17.378], [1.98, 6.077, 21.561], [10.087, 7.819, 23.578], [7.231, 2.577, 21.567], [2.26, 8.423, 15.759], [0.068, 4.849, 11.876], [3.559, 7.819, 15.816], [5.002, 0.354, 16.221], [5.921, 10.163, 15.707], [0.524, 6.377, 17.485], [1.747, 9.707, 16.504], [1.874, 0.42, 15.778], [10.125, 8.822, 12.814], [0.082, 5.578, 10.719], [3.453, 5.151, 14.694], [0.347, 9.229, 16.799], [8.667, 2.923, 17.746], [8.478, 2.947, 14.175], [9.007, 8.508, 12.096], [3.572, 2.511, 18.061], [4.333, 8.116, 16.906], [4.377, 4.743, 16.207], [9.436, 2.044, 14.53], [3.147, 6.275, 18.073], [1.728, 2.248, 15.512]]}, "structure_after_r2SCAN": {"cell_angstrom": [10.5, 10.5, 29.0], "elements": "O O O O Si O O Si Si Si O O Si O O O O Si Si O O O O O Si Si O Si O O O O O Si Si Si O Si Si Si Si O O O O O O Si O O O O O O O O O O Si Si Si O O Si O O Si O O O Si O O O O O Hf O O Hf O O O O Hf O O O O O O O Hf O Hf O Hf O O Hf O O Hf Hf Hf Hf O Hf Hf O O Hf O O Hf O O O O O O Hf Hf O Hf O O O O O Hf Hf Hf O O Hf O Hf O O Hf O O O O B B O B O B O B O Ti O O O O O O O B O Ti", "tags": "101101000001100010010001011001010111111110001101100101011110111010010001211112222122122111112211122211121112211212122121211121121212222212211222111111111111111111111", "positions_angstrom": [[4.575, 8.004, 10.993], [8.428, 9.501, 7.568], [1.248, 2.546, 9.741], [9.479, 5.165, 15.278], [6.46, 1.243, 6.092], [7.022, 6.571, 11.676], [7.334, 5.438, 5.809], [0.918, 10.482, 6.606], [5.293, 10.36, 8.337], [8.407, 6.592, 6.267], [3.147, 2.494, 6.175], [7.119, 5.237, 13.834], [7.45, 8.154, 11.436], [2.041, 4.934, 6.145], [6.105, 4.55, 8.059], [6.341, 0.931, 7.684], [5.123, 10.312, 9.911], [0.314, 2.493, 8.419], [7.405, 8.448, 8.264], [1.878, 10.195, 10.106], [0.814, 1.424, 7.329], [8.409, 8.034, 5.437], [5.873, 8.886, 7.875], [4.816, 5.425, 10.071], [0.693, 5.272, 7.013], [5.026, 9.894, 11.484], [5.392, 1.08, 12.007], [3.574, 0.929, 6.22], [9.287, 2.164, 8.812], [5.174, 2.759, 9.892], [3.861, 0.274, 7.696], [3.511, 9.901, 12.203], [2.281, 0.068, 5.708], [0.583, 9.516, 9.392], [4.114, 7.864, 18.16], [8.626, 4.626, 13.966], [4.634, 5.652, 12.539], [1.083, 6.529, 9.829], [9.009, 1.301, 10.154], [6.314, 5.275, 12.395], [2.045, 10.338, 11.711], [7.872, 6.982, 7.759], [10.147, 10.115, 5.658], [5.003, 0.852, 5.422], [8.947, 7.695, 15.936], [0.46, 8.008, 9.935], [0.218, 3.897, 7.678], [6.113, 2.232, 11.139], [1.844, 1.414, 12.099], [9.927, 5.966, 6.242], [1.153, 6.205, 8.24], [6.422, 9.223, 12.109], [7.592, 0.254, 5.432], [0.744, 9.499, 12.28], [3.555, 4.084, 8.186], [7.47, 1.502, 10.557], [2.476, 6.38, 10.69], [6.458, 3.729, 11.849], [0.884, 2.452, 11.326], [6.264, 4.364, 6.427], [4.079, 6.524, 11.006], [9.743, 10.363, 9.833], [9.499, 5.123, 12.692], [4.898, 4.13, 9.099], [9.841, 1.936, 11.419], [6.743, 2.852, 5.977], [3.355, 4.049, 6.56], [0.948, 3.924, 11.984], [0.94, 9.397, 7.81], [4.732, 4.597, 5.872], [8.635, 9.6, 5.959], [7.557, 8.43, 9.86], [4.272, 9.737, 21.413], [8.135, 9.605, 17.491], [6.841, 9.786, 15.032], [2.923, 4.548, 19.504], [9.282, 7.872, 17.888], [7.041, 0.991, 23.173], [1.743, 9.736, 21.207], [0.501, 2.738, 22.796], [7.04, 7.994, 23.185], [8.409, 6.03, 17.818], [7.04, 4.486, 23.179], [4.597, 4.492, 23.222], [8.887, 9.678, 15.488], [4.597, 7.986, 23.224], [4.276, 2.74, 21.408], [7.871, 7.972, 19.499], [8.166, 0.939, 19.637], [8.191, 4.41, 19.711], [5.928, 1.214, 18.498], [5.249, 6.684, 18.451], [5.746, 2.738, 22.802], [9.519, 9.737, 21.416], [4.176, 4.707, 17.752], [2.419, 9.972, 17.496], [7.338, 2.692, 18.972], [4.599, 0.99, 23.224], [6.992, 6.246, 21.224], [5.744, 9.737, 22.805], [0.181, 2.618, 14.284], [0.338, 8.105, 19.244], [0.348, 7.034, 15.216], [0.495, 6.238, 22.798], [4.103, 0.739, 17.818], [1.31, 9.968, 19.164], [2.983, 0.895, 19.56], [3.158, 7.988, 21.693], [5.74, 6.239, 22.805], [10.072, 8.592, 14.053], [2.856, 3.424, 14.465], [8.405, 7.99, 21.706], [0.938, 3.202, 16.902], [6.99, 9.739, 21.22], [6.983, 5.959, 19.16], [4.275, 6.24, 21.405], [9.853, 4.492, 23.226], [0.47, 1.206, 19.061], [1.794, 7.991, 23.171], [5.026, 9.314, 18.567], [9.521, 6.242, 21.412], [1.524, 6.314, 19.044], [1.642, 2.819, 18.915], [3.014, 8.033, 19.473], [3.161, 4.489, 21.69], [3.705, 7.184, 14.541], [5.935, 4.21, 18.568], [1.747, 2.74, 21.207], [1.614, 5.777, 14.465], [1.794, 4.485, 23.164], [6.941, 9.914, 19.067], [3.162, 0.988, 21.69], [8.408, 4.49, 21.705], [9.854, 0.99, 23.225], [9.523, 2.742, 21.412], [0.499, 9.736, 22.797], [0.419, 4.541, 18.988], [8.411, 0.989, 21.702], [1.794, 0.986, 23.161], [9.166, 0.82, 14.502], [9.772, 4.457, 17.212], [1.744, 6.244, 21.211], [9.852, 7.986, 23.229], [6.996, 2.744, 21.218], [1.966, 8.504, 15.563], [-0.01, 4.883, 11.771], [3.298, 7.976, 15.531], [4.844, 0.562, 15.863], [5.818, 10.416, 15.382], [0.374, 6.49, 17.214], [1.553, 9.85, 16.275], [1.76, 0.553, 15.54], [10.09, 8.904, 12.684], [-0.001, 5.612, 10.626], [3.404, 5.311, 14.323], [0.166, 9.584, 16.759], [8.473, 3.024, 17.417], [8.393, 3.022, 14.086], [8.961, 8.538, 12.013], [3.413, 2.679, 17.676], [4.135, 8.301, 16.569], [4.349, 4.95, 15.842], [9.408, 2.12, 14.255], [2.976, 6.417, 17.699], [1.652, 2.394, 15.271]]}, "run_times": ["melt and quench of 2 cells with the learned potential PET-MAD, 64 runs (165 atoms): 2,406 to 5,073 s each on 4 vCPUs (AMD EPYC, Intel Xeon).", "r²SCAN relaxation, 128 runs (165 atoms): 118 to 1,093 s each on 16 vCPUs (AMD EPYC, Intel Xeon).", "HSE06 single point, 4 runs (165 atoms): 463 to 652 s each on 16 vCPUs (AMD EPYC, Intel Xeon)."]}